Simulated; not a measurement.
{"formula": "Ba2RuPtGa6", "space_group": "R-3m", "property": "relaxed structure and formation energy", "method": {"name": "r²SCAN", "program": "dft", "known_error": "On alloys and other crystals with few anions or none in our tests, it missed measured formation enthalpies by 0.05 eV per atom and volumes by 1.5% on average. Its competing phases and elements may have used any of our builds. Put on one zero, their energies agreed within 0.13 meV per atom in nine of ten, but about one magnetic run in fifty ended in another state."}, "notes": ["A learned potential took the relaxation's first steps, and DFT finished it. No distortion of lower symmetry was looked for, except any that an order of spins or orbitals brings, so the crystal may be unstable against one.", "The values with spin–orbit coupling rest on a further run, with no atom moved. All the others leave it out.", "The hull is built from a list of measured and predicted phases of these elements, in the same method. Most of those were relaxed by a learned potential and then loosely by DFT, which in a few left the potential's cell as it was.", "In our tests the cohesive energies of 22 transition metals missed by 0.4 eV per atom on average, and a compound carries its elements' errors in proportion.", "The states at the Fermi level are averaged over about 0.1 eV.", "The formation energy is relative to bcc Ba, hcp Ru, fcc Pt and α-Ga.", "Our list of phases has no other structure of this formula, so none was compared."], "values": {"formation_energy_eV_per_atom": -0.578, "energy_above_hull_meV_per_atom": 44, "cohesive_energy_eV_per_atom": 3.89, "band_gap_eV": 0.0, "states_at_fermi_level_per_eV_per_atom": 0.37, "unenhanced_sommerfeld_coefficient_mJ_per_K2_per_mol_of_atoms": 0.87, "density_g_per_cm3": 7.37, "volume_Å3_per_atom": 22.3, "magnetic_order": "none", "formation_energy_with_spin_orbit_eV_per_atom": -0.575, "band_gap_with_spin_orbit_eV": 0.0, "states_at_fermi_level_with_spin_orbit_per_eV_per_atom": 0.36, "dimensions_of_bonding": 3, "is_polar": false, "nearest_neighbours_Å": {"Ru–Ga": 2.43, "Pt–Ga": 2.54, "Ba–Ga": 3.5}, "neighbours": {"Ba": "12 Ga (3 at 3.50, 6 at 3.53 and 3 at 3.56 Å), 1 Ru at 3.73 Å, 3 Pt at 3.90 Å and 3 Ba at 4.13 Å", "Ru": "6 Ga at 2.43 Å and 2 Ba at 3.73 Å", "Pt": "6 Ga at 2.54 Å", "Ga": "1 Ru at 2.43 Å, 1 Pt at 2.54 Å, 4 Ga (2 at 2.74 and 2 at 2.95 Å) and 4 Ba (1 at 3.50, 2 at 3.53 and 1 at 3.56 Å)"}, "lowest_mixture_of_other_formulas": [{"formula": "BaRuGa3", "space_group": "Pm-3m", "share_of_atoms": 0.5, "formation_energy_eV_per_atom": -0.529, "structure_is_from": "Alexandria"}, {"formula": "BaGa4", "space_group": "I4/mmm", "share_of_atoms": 0.25, "formation_energy_eV_per_atom": -0.509, "structure_is_from": "the Materials Project"}, {"formula": "BaPt2Ga2", "space_group": "P2_1/c", "share_of_atoms": 0.25, "formation_energy_eV_per_atom": -0.92, "structure_is_from": "the Materials Project"}], "energy_above_that_mixture_meV_per_atom": 44}, "structure": {"cell": {"a": 6.609, "c": 17.684}, "sites": [["Ba", "6c", 0, 0, 0.211], ["Ru", "3a", 0, 0, 0], ["Pt", "3b", 0, 0, 0.5], ["Ga", "18h", 0.1382, 0.8618, 0.6122]], "relaxed_in": "r²SCAN", "before_relaxation": {"source": "a calculated one from the Alexandria database", "space_group": "R-3m", "cell": {"a": 6.694, "c": 17.796}, "sites": [["Ba", "6c", 0, 0, 0.2135], ["Ru", "3a", 0, 0, 0], ["Pt", "3b", 0, 0, 0.5], ["Ga", "18h", 0.1401, 0.8599, 0.6105]]}}, "notes_on_the_results": {"notes": ["No lower state came from starting with parallel or opposed spins."]}, "run_times": {"relaxation_and_ground_state": ["The learned potential PET-MAD, first guess at the structure, which DFT may not use (10 atoms): 13 s on 4 vCPUs (AMD EPYC).", "r²SCAN single point, 6 runs (10 atoms): from 9 s (162 k-points, light settings) to 18 s (432 k-points) on 4 vCPUs (AMD EPYC), summing to 80 s.", "r²SCAN single point, 3 runs (20 atoms, spin-polarised, light settings): from 12 s (81 k-points) to 25 s (100 k-points) on 16 vCPUs (AMD EPYC), summing to 59 s.", "r²SCAN relaxation (10 atoms, 6×6×6 k-mesh, 6 steps): 9 s on 16 vCPUs (AMD EPYC).", "r²SCAN single point with band energies (10 atoms, 6×6×6 k-mesh, bands at 111 k-points): 11 s on 16 vCPUs (AMD EPYC).", "r²SCAN single point with density of states (10 atoms, 108 k-points, 864-point k-mesh for the density of states): 11 s on 16 vCPUs (AMD EPYC).", "r²SCAN+SOC single point with density of states (10 atoms, 108 k-points, 864-point k-mesh for the density of states): 22 s on 16 vCPUs (AMD EPYC).", "Together these used 36 vCPU-minutes."]}}